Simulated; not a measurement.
{"formula": "La3Np2O10", "space_group": "P-1", "property": "orbital make-up of the electronic states", "method": {"name": "r²SCAN+U (U = 1 eV on Np), with Löwdin's projections of the states", "program": "dft", "known_error": "We haven't tested it with a U on an f shell, and without a U another choice of orbitals often changes a share by 10 to 60% of itself, and typically moves a centre by 0.1 eV, or by 0.3 for an early metal's d and 0.7 for a metal's p."}, "notes": ["The DFT code projects the states on free atoms' orbitals, made orthogonal by Löwdin's method, and our own script averages over energy, so counts and shares are approximate.", "A shell's centre is the mean energy of the middle 80% of its filled states, over all its element's atoms, and its marks are the means around their 10% and 90% points. Its count includes its share of the bonds, so a formally empty shell has one too.", "What a shell has below the lowest energy that is counted, as in the 2s bands of N, O and F, is left out, so its count can be short.", "Energies are from the valence-band top, and states are counted down to −12 eV. A shell may have gaps between its marks, so its centre is a mean and needn't be a level. Weight in a distant band can pull a mark far out, and the centre too.", "The U lowers the filled states of the shell that it acts on and raises the empty ones, so these figures depend on its size.", "In reality the 5f states of Np are much changed by spin–orbit coupling and by correlation, which are left out, so their figures are only a rough guide.", "The shares of the highest filled and the lowest empty state are means over any states that are degenerate with them. Those within 0.3 eV can differ, since a flatter band nearby can outweigh that state.", "The rest of the states lies in shells that aren't named, such as most elements' outer s, or in no orbital, as between the atoms. Most metals' empty p shells aren't projected on, so their neighbours' counts and shares take in part of that weight.", "The d shells of La and Np are wide enough to take in part of the neighbours' states, so their weight in the filled states can be too high.", "The f shell of La is empty in the free atom, so its count is mixed in from other states, and its weight in the filled states depends much on the projection.", "The remaining notes are on the crystal's structure and ground state.", "The ground state's moments on neptunium are the spins alone, without the orbital moments that spin–orbit coupling brings. The real moments on neptunium, and their order, may be quite different, or they may vanish.", "With spin–orbit coupling a gap in r²SCAN+U is usually too narrow, so it needn't be nearer the real one than the gap without.", "r²SCAN+U can choose the wrong magnetic order, or give one to a crystal that really has none."], "caution": "The crystal's structure or ground state is in some doubt; see the notes after the results.", "values": {"filled_shells": {"La 5d": {"electrons_per_atom": 1.1, "centre_eV": -3.07, "lower_mark_eV": -4.3, "upper_mark_eV": -1.6}, "La 4f": {"electrons_per_atom": 0.2, "centre_eV": -1.95, "lower_mark_eV": -3.5, "upper_mark_eV": -1.1}, "Np 6d": {"electrons_per_atom": 1.5, "centre_eV": -3.82, "lower_mark_eV": -4.7, "upper_mark_eV": -2.2}, "Np 5f": {"electrons_per_atom": 3.5, "centre_eV": -1.77, "lower_mark_eV": -3.4, "upper_mark_eV": -0.3}, "O 2p": {"electrons_per_atom": 4.6, "centre_eV": -2.57, "lower_mark_eV": -4.2, "upper_mark_eV": -1.1}}, "shares_within_0.3_eV_of_the_valence_band_top_percent": {"Np 5f": 61, "O 2p": 34, "La 5d": 1, "Np 6d": 1, "the rest": 2}, "shares_within_0.3_eV_of_the_conduction_band_bottom_percent": {"Np 5f": 78, "O 2p": 17, "La 5d": 2, "La 4f": 1, "Np 6d": 1, "the rest": 2}, "shares_of_the_highest_filled_state_percent": {"Np 5f": 59, "O 2p": 37, "La 4f": 1, "Np 6d": 1, "the rest": 3}, "shares_of_the_lowest_empty_state_percent": {"Np 5f": 78, "O 2p": 17, "La 5d": 2, "Np 6d": 1, "the rest": 2}, "other_spins_edge_below_the_valence_band_top_eV": 0.8, "other_spins_edge_above_the_conduction_band_bottom_eV": 0.52, "top_and_bottom_have_opposite_spins": false}, "structure": {"cell": {"a": 7.112, "b": 7.546, "c": 8.675, "alpha": 102.7, "beta": 97.4, "gamma": 105.74}, "sites": [["La", "1a", 0, 0, 0], ["La", "1c", 0, 0.5, 0], ["La", "2i", 0.1979, 0.3959, 0.3944], ["La", "2i", 0.3844, 0.7937, 0.7969], ["Np", "2i", 0.2117, 0.9053, 0.3926], ["Np", "2i", 0.3978, 0.2962, 0.7986], ["O", "2i", 0.0481, 0.2085, 0.8047], ["O", "2i", 0.047, 0.7243, 0.8432], ["O", "2i", 0.1409, 0.6981, 0.5249], ["O", "2i", 0.1625, 0.1374, 0.5253], ["O", "2i", 0.2696, 0.0993, 0.2509], ["O", "2i", 0.2641, 0.6692, 0.2511], ["O", "2i", 0.3453, 0.5418, 0.9534], ["O", "2i", 0.3623, 0.109, 0.9412], ["O", "2i", 0.4404, 0.0301, 0.634], ["O", "2i", 0.4451, 0.4922, 0.6602]], "relaxed_in": "r²SCAN+U (U = 1 eV on Np)", "starting_structure": "a guess, made by putting other elements into another crystal's structure, and relaxing or resizing it with learned potentials"}, "ground_state": {"method": "r²SCAN+U", "program": "dft", "energy_above_hull_meV_per_atom": 15, "magnetic_order": "ferromagnetic", "kind_of_order_is_decided_in_this_method": false}, "notes_on_the_results": {"notes": ["The remaining notes are on the crystal's structure and ground state.", "The magnetic order is undecided, since the lowest states are too close to rank with confidence.", "The gap depends on the order: in r²SCAN+U and on the same k-points, another state, with opposed spins and no net moment, has a gap that is 0.14 eV wider.", "The electrons with a U may settle in several states, and this is the lowest that a search found in this cell."]}, "run_times": {"this_property": ["r²SCAN+U single point with density of states (30 atoms, 48 k-points, 504-point k-mesh for the density of states, spin-polarised): 14 min on 16 vCPUs (Intel Xeon)."]}}